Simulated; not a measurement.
{"formula": "CsBr", "space_group": "Pm-3m", "property": "the elastic constants, and the bulk, shear and Young's moduli", "method": {"name": "small strains, starting from the crystal as relaxed in optB88-vdW", "program": "VASP 6.6.1", "run_in": "optB88-vdW", "as_run": ["VASP strained the relaxed crystal, in optB88-vdW."], "in_general": "The cell is strained slightly along each independent direction, its atoms are relaxed, and the elastic constants are read from the stresses, in the ground state's own method and magnetic order. The moduli are Hill's means for a dense polycrystal at 0 K. They say how a perfect crystal gives at first, and nothing of when it yields or breaks. Our DFT code, VASP or ABINIT gives the forces and stresses, and our own scripts fit the constants to them. Outside our DFT code they also relax the atoms, and they correct VASP's stress for its cutoff."}, "notes": ["VASP strained the relaxed crystal, in optB88-vdW."], "structure": {"cell": {"a": 4.279}, "sites": [["Cs", "1a", 0, 0, 0], ["Br", "1b", 0.5, 0.5, 0.5]], "relaxed_in": "optB88-vdW", "starting_structure": "a measured one from the Crystallography Open Database"}, "values": {"bulk_modulus_in_GPa": 17, "shear_modulus_in_GPa": 10, "Young's_modulus_in_GPa": 26}, "notes_on_the_results": {"notes": ["Elastic constants in GPa (atoms relaxed under strains of about 1%): C₁₁ = 32.6, C₁₂ = 9.8, C₄₄ = 9.8.", "A polycrystal, by Hill's mean: bulk modulus 17.4 GPa, shear modulus 10.4 GPa, Young's modulus 26.1 GPa, Poisson's ratio 0.25."]}, "run_times": {"this_calculation": ["The learned potential PET-OMat, finite-difference Hessian to precondition DFT's relaxation, 2 runs (2 atoms): 1 s each on 4 vCPUs (AMD EPYC).", "VASP, optB88-vdW relaxation in a fixed cell for the elastic constants, 2 runs (2 atoms, 256 k-points, 1 step): 21 s each on 16 vCPUs.", "Together these used 11 vCPU-minutes."]}}